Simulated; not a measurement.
{"formula": "Cr2P", "space_group": "P-62m", "property": "Bader charges", "method": {"name": "r²SCAN, with Bader's analysis of the density", "program": "our DFT code", "known_error": "In our tests on over 100 crystals, our DFT code's and VASP's mean charges of an element differed by 0.01 e in the median, and by about 0.3 e at most, in perchlorates, where our DFT code's match a calculation with all the electrons."}, "notes": ["Sites are numbered by element in the order of the structure's list, and are given only where an element's atoms differ by 0.05 e or more.", "A Bader charge is not an oxidation state: in a salt it's usually smaller, and in an alloy it also counts how the atoms share the space.", "Our own script averages the atoms' charges, and gives any maximum of the density on a bond between two like atoms of a non-metal or metalloid to those atoms.", "Electrons between the atoms, as in an electride, count as an atom's unless the density has a maximum there.", "The remaining notes are on the crystal's structure and ground state.", "r²SCAN can give a metal moments that are too large, or that the real one lacks, and can choose the wrong order.", "r²SCAN's large moments on Cr made several metals' volumes over 5% too large in our tests."], "values": {"mean_charges_e": {"Cr": 0.75, "P": -1.5}, "charges_of_unlike_sites_e": {"Cr1": 0.85, "Cr2": 0.64, "P1": -1.57, "P2": -1.46}, "mean_basin_volumes_Å3": {"Cr": 10.9, "P": 17.7}}, "structure": {"cell": {"a": 6.232, "c": 3.53}, "sites": [["Cr", "3f", 0.3977, 0, 0], ["Cr", "3g", 0.7491, 0, 0.5], ["P", "1a", 0, 0, 0], ["P", "2d", "1/3", "2/3", 0.5]], "relaxed_in": "r²SCAN", "starting_structure": "a calculated one from the Alexandria database"}, "ground_state": {"method": "r²SCAN", "program": "our DFT code", "energy_above_hull_meV_per_atom": 0, "magnetic_order": "ferrimagnetic"}, "run_times": {"this_property": ["Our DFT code, r²SCAN single point with Bader charges (9 atoms, 896 k-points, spin-polarised): 1.9 min on 4 vCPUs (AMD EPYC)."]}}